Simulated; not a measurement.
{"formula": "FeNiGe", "space_group": "P6_3/mmc", "property": "Bader charges", "method": {"name": "r²SCAN, with Bader's analysis of the density", "program": "our DFT code", "known_error": "In our tests on over 100 crystals, our DFT code's and VASP's mean charges of an element differed by 0.01 e in the median, and by about 0.3 e at most, in perchlorates, where our DFT code's match a calculation with all the electrons."}, "notes": ["A Bader charge is not an oxidation state: in a salt it's usually smaller, and in an alloy it also counts how the atoms share the space.", "Our own script averages the atoms' charges, and gives any maximum of the density on a bond between two like atoms of a non-metal or metalloid to those atoms.", "Electrons between the atoms, as in an electride, count as an atom's unless the density has a maximum there.", "The remaining notes are on the crystal's structure and ground state.", "r²SCAN puts the magnetic metals Cr, Fe and Co too low in energy beside many of their compounds, so one that has been made can seem unstable, most of all where that element is among its competing phases.", "r²SCAN can give a metal moments that are too large, or that the real one lacks, and can choose the wrong order."], "caution": "The crystal's structure or ground state is in some doubt; see the notes after the results.", "structure": {"cell": {"a": 4.069, "c": 5.074}, "sites": [["Fe", "2a", 0, 0, 0], ["Ni", "2c", "1/3", "2/3", 0.25], ["Ge", "2d", "1/3", "2/3", 0.75]], "relaxed_in": "r²SCAN", "starting_structure": "a calculated one from the Open Quantum Materials Database"}, "values": {"mean_charges_e": {"Fe": 0.44, "Ni": -0.31, "Ge": -0.13}, "mean_basin_volumes_Å3": {"Fe": 10.7, "Ni": 11.6, "Ge": 14.0}}, "ground_state": {"method": "r²SCAN", "program": "our DFT code", "energy_above_hull_meV_per_atom": 52, "magnetic_order": "antiferromagnetic"}, "notes_on_the_results": {"notes": ["The remaining notes are on the crystal's structure and ground state.", "In its magnetic order, a distortion strains the crystal by up to 2.1% and shifts atoms by up to 0.03 Å, which is averaged out in the structure that is given."]}, "run_times": {"this_property": ["Our DFT code, r²SCAN single point with Bader charges (24 atoms, 360 k-points, spin-polarised): 1.7 min on 16 vCPUs (AMD EPYC)."]}}